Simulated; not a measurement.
{"formula": "Tl2PaI2Cl4", "space_group": "C2/m", "property": "refractive index and optical absorption", "method": {"name": "r²SCAN+rVV10 by independent particles, moved to HSE06's gap, without excitons, local fields, phonons or spin–orbit coupling", "program": "dft", "known_error": "We have no test on magnets, and in our tests on 54 other crystals with direct gaps over 1.2 eV, it missed the refractive index measured below the gap by 3% on average."}, "notes": ["Spin–orbit coupling, which is left out, splits a partly filled f shell, and may change the gap and this spectrum markedly.", "The onsets share the error of HSE06's gap. We have no test on such magnets, and in our tests on four magnetic dioxides of actinides HSE06 missed the measured gap by 0.3 eV on average.", "The remaining notes are on the crystal's structure and ground state.", "Few compounds of Pa have been made, so a missing competing phase is likelier than usual.", "A partly filled 5f shell has several states in r²SCAN, and a calculation can end in one that is up to 0.1 eV per atom above the lowest, with another gap and another ranking of the magnetic orders.", "r²SCAN puts the filled 5f levels of protactinium too high and the empty ones too low, so the real gap may be much wider than r²SCAN's, as it was by 1.5 to 2 eV in our tests of three dioxides.", "With spin–orbit coupling a gap in r²SCAN+rVV10 is usually too narrow, so it needn't be nearer the real one than the gap without.", "r²SCAN+rVV10 can choose the wrong magnetic order, or give one to a crystal that really has none."], "caution": "Some of these results are doubtful; see the notes after them.", "values": {"refractive_index_at_long_wavelengths": 1.89, "electronic_permittivity": 3.59, "refractive_index_at_589_nm": 1.94, "refractive_index_at_589_nm_by_polarisation": {"at 34° from a": 1.85, "along b": 1.94, "at 39° from c": 2.02}, "birefringence_at_long_wavelengths": 0.148, "birefringence_at_589_nm": 0.168, "abbe_number": 29, "onset_of_direct_absorption_at_1_per_μm_eV": 4.17, "onset_above_band_gap_eV": 1.09, "onset_of_direct_absorption_at_10_per_μm_eV": 5.32, "direct_absorption_at_589_nm_per_μm": 0, "efficiency_of_an_ideal_solar_cell_0.5_μm_thick_by_direct_absorption_percent": 0.6}, "structure": {"cell": {"a": 12.71, "b": 7.202, "c": 7.141, "beta": 94.74}, "sites": [["Tl", "4i", 0.3204, 0, 0.7673], ["Pa", "2a", 0, 0, 0], ["I", "4i", 0.1463, 0, 0.36], ["Cl", "8j", 0.1172, 0.2563, 0.8573]], "relaxed_in": "r²SCAN+rVV10", "starting_structure": "a calculated one from the Alexandria database"}, "ground_state": {"method": "r²SCAN+rVV10", "program": "dft", "energy_above_hull_meV_per_atom": 61, "magnetic_order": "ferromagnetic", "kind_of_order_is_decided_in_this_method": false}, "notes_on_the_results": {"notes": ["Every transition is moved up by 1.95 eV, which makes the least direct gap 3.10 eV, as in HSE06. That is also its band gap, to within 0.02 eV.", "The transition across r²SCAN+rVV10's least direct gap, at Γ, is forbidden or nearly so: its Kane energy 2|p|²/m is under 0.01 eV. No transition at that point up to 3.0 eV higher has a mean Kane energy of 1 eV.", "Direct absorption that is under 1 per μm, but can still matter in a thick piece, begins at the least direct gap of 3.10 eV.", "Some polarisation reaches 1 per μm at 3.13 eV, but from 3.19 to 4.12 eV none does, and only at 4.56 eV do they all. The first polarisation lies at 47° from c and the last along b, 90° apart. In between, the strongest absorption falls back to 0.00 per μm, at 3.49 eV.", "Up to 10 eV, the mean ε₂, smoothed by 0.1 eV, has a peak of 7.0 at 7.3 eV.", "Sunlight (AM1.5G) offers 1.4 mA/cm² above the band gap of 3.09 eV, of which a film 500 nm thick on a mirror, with no reflection at its front, absorbs 0.2. With only the radiative loss of a perfect absorber with that gap, a film's efficiency would be 0.6%. That is as uncertain as the absorption near the edge.", "The shift exceeds the gap that it corrects, so the strength of the absorption near the edge is uncertain. Where that absorption is strong, the index is uncertain too, even at long wavelengths. In a magnet one shift for all transitions is crude, and those within an ion's own shell, which colour many such crystals, are missing. With Tl and Pa, spin–orbit coupling could lower the edge by anything from almost nothing to about 1.2 eV, and no value from this spectrum is corrected for that. If p, d or f levels of Tl, Pa and I form a band edge, spin–orbit coupling mixes them, which can brighten a weak or forbidden transition, though not one that parity forbids, and can shrink the spread between polarisations. r²SCAN+rVV10 misplaces the f levels of Pa, so the transitions from or to them are unreliable.", "A weaker band lies below the main absorption, and the onset at 1 per μm may be either's.", "The remaining notes are on the crystal's structure and ground state.", "The crystal's relaxation moved far from the starting structure.", "The ground state's moments on protactinium are the spins alone, without the orbital moments that spin–orbit coupling brings. The real moments on protactinium, and their order, may be quite different, or they may vanish.", "The magnetic order is undecided, since the lowest states are too close to rank with confidence. The spins lie 7.1 Å or more apart and hardly couple, so they would be paramagnetic at all but the lowest temperatures."]}, "run_times": {"this_property": ["HSE06 single point with band energies, 2 runs (9 atoms, 24 k-points, bands at 6 k-points, spin-polarised): 2.0 to 4.8 min each on 16 vCPUs.", "PBEsol+U single point, 2 runs (9 atoms, 9 k-points, spin-polarised): 7 to 9 s each on 4 vCPUs (Intel Xeon).", "PBEsol+U search for the lowest filling of the orbitals (9 atoms, 9 k-points, spin-polarised, light settings): 27 s on 4 vCPUs (Intel Xeon).", "r²SCAN+rVV10 single point with independent-particle optics, 2 runs (9 atoms, 144 k-points, spin-polarised): 54 s (1 k-point for the optics, 28 empty bands) and 9.7 min (68 empty bands, k·p interpolation between the k-points) on 16 vCPUs (Intel Xeon).", "Together these used 4.7 vCPU-hours."]}}